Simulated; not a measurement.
{"material": "amorphous Ge₂₇Ag₂₀Ga₁₉Se₃₄", "nominal_atomic_percent": {"Ag": 20.0, "Ga": 19.0, "Ge": 27.0, "Se": 34.0}, "how_its_cells_were_made": "The learned potential PET-MAD-S 1.6 cooled 6 melts of about 100 atoms (starting temperature 900 to 1000 K) at 7 to 8 K/ps, under 1 GPa and with its pressure corrected to DFT's, to 45% of their starting temperature, and then to 300 K in a few ps. VASP, in r²SCAN+rVV10 without spin, then relaxed each glass's atoms and volume at 0 K. The melts were cooled under a load, which was chosen to bring six trial glasses near their measured densities. So fast a quench leaves more disorder than a real glass has, and the composition may really crystallise or unmix.", "cell": "Number 3 of 6. One cell's values scatter about the glass's.", "atoms_in_the_cell": {"Ag": 19, "Ga": 19, "Ge": 26, "Se": 33}, "structure": {"method": "A learned potential's quench, last relaxed in r²SCAN+rVV10 by our DFT code.", "cubic_cell_side_angstrom": 13.048, "positions_angstrom": {"Ag": [[7.0, 12.33, 6.81], [7.85, 0.95, 1.12], [0.76, 9.51, 8.97], [1.63, 11.65, 11.01], [10.33, 1.98, 1.77], [10.59, 12.09, 1.23], [5.71, 2.72, 2.57], [1.24, 1.29, 12.12], [3.41, 1.54, 1.37], [5.8, 1.34, 5.14], [12.76, 0.56, 2.07], [8.74, 10.47, 2.61], [3.77, 0.25, 11.76], [2.16, 12.22, 0.84], [0.03, 10.84, 1.98], [11.24, 11.63, 4.02], [5.42, 12.79, 0.94], [8.53, 8.77, 9.64], [5.38, 5.03, 0.97]], "Ga": [[1.22, 2.75, 9.94], [2.77, 7.48, 5.39], [9.66, 6.91, 8.34], [4.95, 6.32, 5.15], [11.13, 1.09, 11.15], [10.35, 12.04, 8.05], [6.3, 10.44, 3.96], [9.47, 1.42, 5.29], [8.24, 4.78, 3.55], [8.98, 11.89, 12.22], [5.01, 7.75, 10.89], [3.74, 11.33, 9.63], [2.58, 4.27, 3.7], [6.53, 2.1, 10.98], [0.09, 5.42, 7.36], [5.34, 2.5, 13.05], [4.18, 10.51, 0.58], [11.12, 5.29, 11.82], [11.9, 8.84, 5.48]], "Ge": [[4.4, 6.65, 8.83], [11.49, 3.61, 7.26], [9.62, 5.07, 6.5], [8.02, 8.56, 4.65], [7.52, 8.67, 7.22], [3.67, 12.85, 4.75], [12.02, 2.09, 9.08], [1.71, 4.58, 0.4], [10.31, 8.03, 3.8], [12.79, 3.89, 1.93], [0.4, 5.97, 11.85], [3.56, 11.76, 7.05], [6.63, 10.9, 12.56], [5.13, 1.65, 7.76], [6.69, 12.81, 3.27], [9.18, 0.04, 3.26], [8.32, 7.62, 12.0], [2.46, 11.08, 3.27], [10.74, 8.71, 1.32], [0.93, 8.29, 12.41], [12.84, 13.01, 5.59], [1.26, 9.38, 4.74], [4.01, 4.3, 9.64], [3.16, 3.18, 11.9], [1.52, 2.22, 2.82], [12.48, 12.39, 12.48]], "Se": [[11.72, 2.33, 5.21], [5.53, 0.15, 9.7], [1.34, 10.8, 6.73], [1.24, 5.26, 9.65], [8.86, 0.82, 7.59], [2.72, 7.92, 7.82], [10.47, 5.58, 4.13], [9.97, 4.9, 9.8], [12.65, 9.89, 11.25], [0.18, 8.21, 1.65], [6.38, 3.48, 8.97], [11.82, 2.97, 12.74], [5.49, 10.33, 6.36], [9.8, 6.38, 0.52], [7.23, 8.96, 0.79], [9.9, 10.94, 10.12], [1.8, 1.31, 5.18], [12.62, 13.0, 8.12], [8.13, 3.66, 1.51], [4.65, 3.88, 4.83], [10.16, 10.5, 6.24], [7.96, 3.44, 5.57], [6.26, 6.45, 7.27], [8.74, 1.31, 11.67], [6.45, 6.03, 11.83], [2.89, 2.85, 8.01], [6.75, 6.73, 3.52], [4.29, 9.46, 2.82], [12.09, 7.62, 7.67], [3.36, 8.35, 12.64], [5.92, 9.91, 10.31], [1.07, 5.67, 5.11], [3.07, 5.88, 1.94]]}}, "density": {"method": "The volume that VASP's r²SCAN+rVV10 gave after the learned potential's quench.", "known_error": "It was about 4% under the measured density in 32 chalcogenide glasses and films.", "g_per_cm3": 5.88}, "thermal_conductivity": {"method": "Calculated by the harmonic theory of Allen and Feldman, in r²SCAN+rVV10 without spin, by our plane-wave PAW DFT code. That relaxed the cell's atoms again at its volume, to 0.003 eV/Å, and found its force constants by perturbation theory, at 420 eV and Γ. They were interpolated to 4×4×4 wavevectors. The long-ranged forces of the Born charges are left out in this cell, where the filled and empty levels at that k-point, which may be a defect's, lie within 0.5 eV, and the levels there are smeared by 0.05 eV. A mode's diffusivity sums its couplings to the others by the heat flux, and we gave that sum's delta function a Gaussian's standard deviation of 0.43 meV, which is four spacings of the lower half of the modes. The modes have Bose–Einstein statistics, and the structure is frozen at every temperature. Anharmonicity, the long free paths of sound waves, any electrons' heat and a film's interfaces are left out.", "known_error": "It usually reads low, and it failed its check on changes. For about 35 chalcogenide glasses and films at room temperature, it gave a median of about 0.75 of the measured value, and 0.6 to 1.15 for eight in ten. Most bulk selenides read about 0.7, as did Ge₂Sb₂Te₅, the best-measured film, while one laboratory's films and two Te-rich glasses mostly read high. It followed the changes among bulk Ge–Ga–Se glasses, but among like tellurides it did worse than assuming none. Other temperatures are unchecked, and many such glasses soften or crystallise below 600 K.", "cautions": ["Some of these results are doubtful; see the notes after them."], "at_300_k_w_per_m_k": 0.254, "along_x_y_and_z_at_300_k_w_per_m_k": [0.269, 0.242, 0.253], "by_temperature_w_per_m_k": {"100 K": 0.222, "150 K": 0.241, "200 K": 0.248, "250 K": 0.252, "300 K": 0.254, "400 K": 0.257, "500 K": 0.258, "600 K": 0.258}, "notes_on_the_results": {"cautions": ["In this cell, some interpolated modes away from Γ are imaginary, and are left out."]}}, "run_times": ["r²SCAN+rVV10 relaxation, perturbation theory and Allen–Feldman sums in our DFT code (97 atoms): 1,019 s on 16 vCPUs (AMD EPYC)."]}